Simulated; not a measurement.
{"formula": "KOsOBr4", "space_group": "C2/m", "property": "band gap and magnetic moments under pressure", "method": {"name": "r²SCAN+rVV10, from cells of slightly less and more volume with the shape and atoms relaxed, at 0 K", "program": "dft", "known_error": "In our tests of r²SCAN on nine mostly stiff crystals without moments, the gap's dE/d ln V was on average 1.0 eV from the measured one and its dE/dP 7 meV per GPa, though a soft crystal's error per GPa can be many times that, and those tests say nothing of a magnet's slopes."}, "notes": ["Its molecules, chains or layers are only weakly bound to one another, so the modulus, and any slope per GPa, is rough.", "The values leave out spin–orbit coupling.", "The remaining notes are on the crystal's structure and ground state.", "Without a U, the gap in r²SCAN+rVV10 of a compound with moments on an open d shell can be several times too narrow.", "r²SCAN+rVV10 can choose the wrong magnetic order, or give one to a crystal that really has none."], "caution": "Some of these results are doubtful; see the notes after them.", "values": {"gap_slope_with_pressure_meV_per_GPa": -39.0, "gap_slope_with_log_volume_eV": 0.82, "least_direct_gap_slope_with_log_volume_eV": 0.89, "log_moment_slope_with_log_volume": 0.43, "hydrostatic_bulk_modulus_GPa": 21.0}, "structure": {"cell": {"a": 13.017, "b": 3.758, "c": 7.519, "beta": 107.51}, "sites": [["K", "2a", 0, 0, 0], ["Os", "2d", 0, 0.5, 0.5], ["O", "2c", 0, 0, 0.5], ["Br", "4i", 0.3538, 0, 0.1932], ["Br", "4i", 0.3592, 0, 0.6624]], "relaxed_in": "r²SCAN+rVV10", "starting_structure": "a calculated one, made by putting other elements into a structure from the Materials Project or the Crystallography Open Database and relaxing it with the learned potential PET-OMat"}, "ground_state": {"method": "r²SCAN+rVV10", "program": "dft", "energy_above_hull_meV_per_atom": 4, "band_gap_eV": 0.13, "magnetic_order": "antiferromagnetic"}, "notes_on_the_results": {"notes": ["With 1% less and more volume (steps of 0.01 in ln V), and the shape and atoms relaxed, in the same magnetic order, the pressure changes by +0.22 and −0.20 GPa, which is a bulk modulus of 21.0 GPa. Each 1% of volume changes a by 0.61%, b by 0.05% and c by 0.32%, and the angles too.", "The r²SCAN+rVV10 gap changes by −8 meV when squeezed and by +8 meV when stretched, so dE/d ln V is 0.82 eV and dE/dP is −39.0 meV per GPa.", "The least direct gap changes by −9 meV when squeezed and by +9 meV when stretched, so its dE/d ln V is 0.89 eV and its dE/dP is −42.4 meV per GPa.", "The integral of the spin density's size, which is 0.30 μB per atom, changes by −0.44% when squeezed and by +0.42% when stretched, so d ln m/d ln V is 0.43.", "A slope of under 1 eV in the volume is within the method's error, so even its sign is unsure.", "The remaining notes are on the crystal's structure and ground state.", "The ground state leaves out spin–orbit coupling, which is strong on Os, and can change or remove the moments, and with them the order and any gap.", "A further run with spin–orbit coupling ended with markedly other moments than the ground state's, which may or may not be the coupling's doing."]}, "run_times": {"this_property": ["r²SCAN+rVV10 relaxation in a fixed cell, 9 runs (14 atoms, 120 k-points, spin-polarised): from 9 s (1 step) to 96 s (3 steps) on 16 vCPUs, summing to 4.7 min.", "r²SCAN+rVV10 single point with band energies, 2 runs (14 atoms, 120 k-points, spin-polarised): 21 s (bands at 204 k-points) and 69 s (bands at 247 k-points) on 16 vCPUs.", "Together these used 99 vCPU-minutes."]}}